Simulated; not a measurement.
{"formula": "CaFeSi2O6", "space_group": "P-1", "property": "Bader charges", "method": {"name": "r²SCAN+U (U = 2.5 eV on Fe), with Bader's analysis of the density", "program": "our DFT code", "known_error": "In our tests on over 100 crystals, our DFT code's and VASP's mean charges of an element differed by 0.01 e in the median, and by about 0.3 e at most, in perchlorates, where our DFT code's match a calculation with all the electrons."}, "notes": ["Sites are numbered by element in the order of the structure's list, and are given only where an element's atoms differ by 0.05 e or more.", "A Bader charge is not an oxidation state: in a salt it's usually smaller, and in an alloy it also counts how the atoms share the space.", "Our own script averages the atoms' charges, and gives any maximum of the density on a bond between two like atoms of a non-metal or metalloid to those atoms.", "The remaining notes are on the crystal's structure and ground state.", "In our tests on oxides, the gap in r²SCAN with a U missed measured ones by 0.5 eV on average, and was about as often too wide as too narrow.", "r²SCAN+U can choose the wrong magnetic order, or give one to a crystal that really has none."], "caution": "The crystal's structure or ground state is in some doubt; see the notes after the results.", "values": {"mean_charges_e": {"Ca": 1.64, "Fe": 1.51, "Si": 3.32, "O": -1.63}, "charges_of_unlike_sites_e": {"O1": -1.71, "O2": -1.69, "O3": -1.6, "O4": -1.61, "O5": -1.6, "O6": -1.59, "O7": -1.6, "O8": -1.6, "O9": -1.69}, "mean_basin_volumes_Å3": {"Ca": 11.8, "Fe": 10.1, "Si": 2.8, "O": 15.6}}, "structure": {"cell": {"a": 7.102, "b": 7.669, "c": 7.722, "alpha": 78.8, "beta": 63.49, "gamma": 75.67}, "sites": [["Ca", "1a", 0, 0, 0], ["Ca", "2i", 0.0664, 0.306, 0.2536], ["Fe", "1d", 0.5, 0, 0], ["Fe", "2i", 0.4425, 0.7116, 0.755], ["Si", "2i", 0.1964, 0.6765, 0.2351], ["Si", "2i", 0.2532, 0.3287, 0.7737], ["Si", "2i", 0.3094, 0.8939, 0.4541], ["O", "2i", 0.047, 0.3252, 0.7317], ["O", "2i", 0.1606, 0.7775, 0.4207], ["O", "2i", 0.2011, 0.9055, 0.6859], ["O", "2i", 0.2343, 0.5323, 0.8047], ["O", "2i", 0.2411, 0.1849, 0.961], ["O", "2i", 0.3045, 0.4687, 0.2479], ["O", "2i", 0.3051, 0.8038, 0.0389], ["O", "2i", 0.342, 0.0716, 0.3028], ["O", "2i", 0.4636, 0.2507, 0.583]], "relaxed_in": "r²SCAN+U (U = 2.5 eV on Fe)", "starting_structure": "a calculated one from the Open Quantum Materials Database"}, "ground_state": {"method": "r²SCAN+U", "program": "our DFT code", "energy_above_hull_meV_per_atom": 8, "magnetic_order": "ferromagnetic", "kind_of_order_is_decided_in_this_method": false}, "notes_on_the_results": {"notes": ["The remaining notes are on the crystal's structure and ground state.", "The crystal lies 8 meV per atom above another structure of this formula, a measured one (COD 9010072) in space group C2/c.", "The magnetic order is undecided, since the lowest states are too close to rank with confidence.", "The gap depends on the order: in r²SCAN+U and on the same k-points, another state, with opposed spins and no net moment, has a gap that is 0.08 eV wider."]}, "run_times": {"this_property": ["Our DFT code, r²SCAN+U single point with Bader charges (30 atoms, 120 k-points, spin-polarised): 77 s on 16 vCPUs (AMD EPYC)."]}}